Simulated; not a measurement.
{"material": "amorphous Zr₆₁Hf₃₉ oxide", "nominal_atomic_percent": {"Hf": 13.0, "O": 66.67, "Zr": 20.33}, "how_its_cells_were_made": "The learned potential PET-MAD-S 1.6 cooled 6 melts of about 100 atoms (starting temperature 4300 to 4400 K) at 94 to 96 K/ps, with its pressure corrected to DFT's, to 45% of their starting temperature, and then to 300 K in a few ps. VASP, in r²SCAN+rVV10 without spin, then relaxed each glass's atoms and volume at 0 K. Springs kept the hot anions from pairing. So fast a quench leaves more disorder than a real glass has, and the composition may really crystallise or unmix.", "cells": 6, "density": {"method": "The volume that VASP's r²SCAN+rVV10 gave after the learned potential's quench.", "known_error": "It was 4% from the measured density (root mean square) in 45 oxide glasses and dense films.", "g_per_cm3": 7.03}, "thermal_conductivity": {"method": "Calculated by the harmonic theory of Allen and Feldman, in r²SCAN+rVV10 without spin, by our plane-wave PAW DFT code. That relaxed each cell's atoms again at its volume, to 0.003 eV/Å, and found its force constants by perturbation theory, at 500 eV and Γ. They were interpolated to 4×4×4 wavevectors, with the long-ranged forces of the Born charges. A mode's diffusivity sums its couplings to the others by the heat flux, and we gave that sum's delta function a Gaussian's standard deviation of 1.1 to 1.2 meV, which is four spacings of the lower half of the modes. The modes have Bose–Einstein statistics, and the structure is frozen at every temperature. Anharmonicity, the long free paths of sound waves, any electrons' heat and a film's interfaces are left out.", "known_error": "It usually reads low, and it failed its check on films. For about 55 bulk oxide glasses at room temperature, it gave a median 0.8 of the measured value, and 0.65 to 1.1 for eight in ten. About a quarter of those were measured as diffusivities, which we multiplied by our own heat capacities. For 19 oxide and nitride films the median was 0.8 too, but that range was 0.5 to 1.6, and it predicted the changes between one laboratory's films no better than assuming none. In–Zn and In–Ga–Zn oxides read 0.45 to 0.75, and no oxide of Hf or Zr could be checked. Other temperatures are nearly unchecked, and the cold values can be much lower still, as Si₃N₄'s was at 100 K.", "numerical_tests": "In tests on three to fourteen oxide cells each, other k-points, a higher cutoff or HSE06 moved the value at 300 K by under 2%. Twice the atoms moved Al₂O₃'s by 2%, and SiO₂'s by −1 ± 8%. VASP's force constants, with our own sum, agreed within 3% in two cells.", "cautions": ["Some of these results are doubtful; see the notes after them."], "at_300_k_w_per_m_k": 0.933, "its_standard_error_over_the_cells": 0.01, "by_cell_at_300_k_w_per_m_k": {"1": 0.904, "2": 0.963, "3": 0.98, "4": 0.898, "5": 0.937, "6": 0.916}, "thermal_diffusivity_at_300_k_mm2_per_s": 0.368, "by_temperature_w_per_m_k": {"100 K": 0.444, "150 K": 0.631, "200 K": 0.768, "250 K": 0.865, "300 K": 0.933, "400 K": 1.02, "500 K": 1.06, "600 K": 1.09}, "notes_on_the_results": {"cautions": ["In cells 2, 5 and 6, some interpolated modes away from Γ are imaginary, and are left out.", "In cell 6, halving or doubling the Gaussian changes the value at 100 K by 12%."]}}, "minimum_thermal_conductivity": {"method": "Cahill and Pohl's formula, for comparison, with the speeds of sound from Voigt's averages of VASP's r²SCAN+rVV10 elastic constants. For those a learned potential proposed how the ions follow a strain.", "known_error": "For about 75 oxides and nitrides, the value at 300 K was a median 1.0 times the measured one, and 0.7 to 1.6 for eight in ten. Such cells' Young's moduli average about a fifth under the measured ones, so the speeds are probably a tenth low.", "longitudinal_and_transverse_speeds_km_per_s": [5.3, 2.78], "at_300_k_w_per_m_k": 0.99, "at_high_temperature_w_per_m_k": 1.1}, "thermodynamics": {"method": "Our harmonic sums over the same r²SCAN+rVV10 modes of our DFT code, at constant volume.", "known_error": "They weren't checked against measurements. They leave out anharmonicity, expansion, the glass transition and the configurational entropy.", "heat_capacity_j_per_g_k": {"100 K": 0.143, "150 K": 0.221, "200 K": 0.282, "250 K": 0.328, "300 K": 0.361, "400 K": 0.402, "500 K": 0.425, "600 K": 0.439}, "vibrational_entropy_at_300_k_j_per_k_and_mole_of_atoms": 19.3, "zero_point_energy_mev_per_atom": 68.0}, "vibrations": {"method": "Our sums over the same harmonic r²SCAN+rVV10 modes and Allen–Feldman diffusivities of our DFT code, with the cells pooled. A participation ratio is 1 where all atoms share a mode's energy equally.", "known_error": "They weren't checked against measurements. In four cells of various glasses, VASP's wavenumbers agreed within about 5 cm⁻¹ (root mean square). So small a cell describes the lowest band poorly, and overstates a localised mode's participation ratio.", "columns": ["per cent of the modes", "their mean diffusivity in mm²/s", "per cent of the conductivity at 300 K", "their mean participation ratio at Γ", "per cent of the infrared intensity at Γ, by the Born charges of every cell"], "by_wavenumber_per_cm": {"0 to 50": [1.3, 1.068, 5.0, 0.17, 0.1], "50 to 100": [6.4, 0.541, 12.2, 0.23, 0.8], "100 to 150": [9.2, 0.436, 13.9, 0.27, 1.4], "150 to 200": [8.9, 0.403, 12.1, 0.35, 3.1], "200 to 250": [8.9, 0.361, 10.4, 0.39, 6.8], "250 to 300": [8.3, 0.322, 8.3, 0.4, 12.4], "300 to 350": [7.7, 0.322, 7.3, 0.41, 15.3], "350 to 400": [7.4, 0.323, 6.6, 0.4, 14.9], "400 to 450": [7.4, 0.332, 6.3, 0.37, 13.3], "450 to 500": [7.4, 0.308, 5.4, 0.35, 10.5], "500 to 550": [7.1, 0.285, 4.4, 0.34, 8.1], "550 to 600": [5.8, 0.262, 3.0, 0.29, 5.7], "600 to 650": [3.4, 0.232, 1.4, 0.27, 2.4], "650 to 700": [3.5, 0.282, 1.6, 0.3, 1.5], "700 to 750": [3.7, 0.272, 1.4, 0.25, 1.5], "750 to 800": [2.4, 0.161, 0.5, 0.14, 1.0], "800 to 850": [1.1, 0.106, 0.1, 0.06, 1.2], "850 to 900": [0.2, 0.14, 0.0, 0.03, 0.1]}}, "dielectric_response": {"method": "Perturbation theory in r²SCAN+rVV10 by our DFT code, on a shifted 2×2×2 mesh, with the ions' part from the harmonic modes at Γ. One soft mode can dominate that part in a cell, so these are medians over every cell.", "known_error": "These weren't themselves checked against measurements. In 356 oxide cells both constants were a median 2% above those of a method in VASP, whose static constant erred by about 25% against measured oxides. That one was 1.6 to 1.8 times too high for five of nine films with much La or Zr, and only 0.4 to 0.6 of the four highest measured constants, those of Nb₂O₅, SrTa₂O₆, LaLuO₃ and a bismuth borate.", "electronic_dielectric_constant": 4.65, "static_dielectric_constant": 22.7, "mean_born_charges_e": {"Hf": 5.06, "O": -2.55, "Zr": 5.15}}, "run_times": ["r²SCAN+rVV10 relaxation, perturbation theory with a field and Allen–Feldman sums in our DFT code, 6 runs (99 to 102 atoms): 628 to 788 s each on 16 vCPUs (AMD EPYC)."]}